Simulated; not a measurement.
{"material": "VNi₃ on InGaAs₂(001)", "family": "metallic compounds on III–V and II–VI semiconductors", "design": {"semiconductor": "InGaAs2", "face": "(001)", "contact": "VNi3"}, "name": "VNi₃ on InGaAs₂(001)", "semiconductor": "InGaAs2", "semiconductor_face": "(001)", "contact": "VNi3", "contact_structure": "relaxed from COD 1537762", "contact_space_group": "I4/mmm", "spin": "none, so any magnetic order is left out", "terminating_element": null, "segregated_element": null, "method": "Periodic cells of alternating semiconductor and contact, each with two interfaces and its own orientation of the contact, which takes the strain. The learned potential PET-MAD chose each cell's endings and arrangement. Our DFT code then relaxed all but the semiconductor's middle in r²SCAN (PAW, 480 eV). A barrier joins r²SCAN's Fermi level to the bulk's HSE06 band edges through the electrostatic potential in that middle, with spin–orbit coupling in the valence edge. It and the interface energy are means of the cell's two interfaces. The interface energy is against the bulk semiconductor and the strained contact, whose strain energy is the learned potential's, at the chemical potentials given, which are in the middle of any range that is left free, and against the pure element for any added atoms. That with no reservoir has each cell at the potentials that favour it least, of those that the two crystals allow with the difference between the two mixed elements held as given. A relaxation has settled once its forces are under 0.12 eV/Å and the next step promises under 0.03 eV, or once they are under 0.35 eV/Å and two steps have gained under 0.03 eV.", "check_against_measurements": {"summary": "This method failed its comparison with measurements on such contacts. Against 47 published barriers of cleanly laid contacts on III–V crystals, nearly all pure metals and two on an antimony-covered face, it was 0.30 eV off (root mean square), and 0.19 eV too low on average. The difference between two contacts on one crystal was 0.22 eV off, which is worse than the 0.17 eV of predicting none, though the difference between two semiconductors under one metal did beat that. These compounds, the ordered alloys and interface energies are unchecked. So these values are this method's, and aren't known to be a real contact's.", "properties": {}}, "notes": ["arsenic's chemical potential is against its layers as r²SCAN relaxed them, which lie much further apart than in grey arsenic", "every interface is clean and at 0 K; the search lets the outer 3 to 4 Å of each crystal mix, which for a reactive metal can take up most or all of the contact, as that may be only 11 Å thick", "the search is short and can miss the lowest arrangement, and the barriers have no image lowering or band bending", "the k-mesh is shifted to leave out the zone's centre, so states at a band's very edge aren't sampled; a negative barrier means that the Fermi level lies in the band, and its size is rough", "VASP supplied the band edges' small steps from the k-mesh to the true extrema, and the spin–orbit shift", "the two mixed elements' chemical potentials differ as the energies of formation of InAs and GaAs do, or as nearly as the contact allows", "InGaAs₂ is an ordered crystal, which stands for the alloy with equal parts"], "caution": "Some of these results are doubtful; see the notes after them.", "electron_barrier_eV": -0.02, "hole_barrier_eV": 0.54, "hse06_band_gap_eV": 0.52, "interface_energy_J_per_m2": 0.66, "interface_energy_with_no_reservoir_J_per_m2": 0.96, "values_are": "means over the cells", "cells_without_a_result": 0, "barrier_standard_error_eV": 0.1, "barrier_standard_error_is": "from the 0.14 eV by which such a contact's cells usually scatter", "chemical_potentials_against_the_elements_eV": {"In": -0.36, "Ga": -0.49, "As": -0.36, "V": -0.45, "Ni": -0.15}, "cells": [{"contact_face": "(101)", "contact_strains_percent": [4.7, -4.8], "area_angstrom2": 69.0, "formula": "As37Ga16In16Ni66V20", "electron_barrier_eV": -0.0, "hole_barrier_eV": 0.52, "interface_energy_J_per_m2": 0.64, "k_mesh": [4, 4, 1], "largest_force_eV_per_angstrom": 0.052, "relaxation_settled": true, "thickest_mixed_layer_angstrom": 1.1, "contact_atoms": 86, "contact_atoms_over_3.6_angstrom_from_the_semiconductors": 45, "structure_from_the_learned_potential": {"lattice_angstrom": [[-8.308, 0.0, 0.0], [-4.154, -8.308, 0.0], [4.547, 4.078, 38.524]], "species": ["Ni", "Ni", "Ni", "Ni", "Ni", "Ni", "Ni", "Ni", "Ni", "Ni", "V", "V", "V", "V", "V", "Ni", "Ni", "Ni", "Ni", "Ni", "Ni", "Ni", "Ni", "Ni", "Ni", "As", "As", "As", "As", "As", "In", "In", "In", "In", "As", "As", "As", "As", "Ga", "Ga", "Ga", "Ga", "As", "As", "As", "As", "In", "In", "In", "In", "As", "As", "As", "As", "Ga", "Ga", "Ga", "Ga", "As", "As", "As", "As", "In", "In", "In", "In", "As", "As", "As", "As", "Ga", "Ga", "Ga", "Ga", "As", "As", "As", "As", "In", "In", "In", "In", "As", "As", "As", "As", "Ga", "Ga", "Ga", "Ni", "Ga", "As", "As", "As", "As", "Ni", "Ni", "Ni", "Ni", "Ni", "Ni", "Ni", "Ni", "Ni", "Ni", "V", "V", "V", "V", "V", "Ni", "Ni", "Ni", "Ni", "Ni", "Ni", "Ni", "Ni", "Ni", "Ni", "Ni", "Ni", "Ni", "Ni", "Ni", "V", "V", "V", "V", "V", "Ni", "Ni", "Ni", "Ni", "Ni", "Ni", "Ni", "Ni", "Ni", "Ni", "Ni", "Ni", "Ni", "Ni", "Ni", "V", "V", "V", "V", "V", "Ni", "Ni", "Ni", "Ni", "Ni"], "cartesian_positions_angstrom": [[-7.507, -8.258, -16.274], [-7.508, -4.932, -16.261], [-3.353, -3.276, -16.26], [-3.351, -6.59, -16.258], [-7.505, -1.62, -16.258], [-5.024, -8.259, -15.485], [-9.207, -6.591, -15.477], [-5.052, -1.621, -15.476], [-9.187, -3.279, -15.457], [-5.032, -4.93, -15.456], [-6.637, -6.589, -14.748], [-2.485, -1.62, -14.747], [-6.645, -3.28, -14.72], [-2.495, -4.931, -14.72], [-10.828, -8.26, -14.715], [-8.404, -8.261, -13.943], [-8.378, -4.958, -13.882], [-4.225, -3.256, -13.876], [-4.214, -6.597, -13.872], [-8.37, -1.613, -13.875], [-5.976, -8.256, -13.081], [-10.139, -6.621, -12.917], [-5.985, -1.588, -12.912], [-1.812, -3.261, -12.903], [-5.967, -4.953, -12.892], [-7.744, -6.665, -12.391], [-3.584, -1.545, -12.387], [-7.715, -3.316, -12.345], [-3.55, -4.897, -12.334], [-11.891, -8.262, -12.265], [-6.164, -2.014, -10.312], [-1.988, -2.542, -10.318], [-10.332, -6.274, -10.311], [-6.143, -5.717, -10.313], [-8.249, -6.153, -8.681], [-4.09, -2.145, -8.678], [-8.278, -2.049, -8.682], [-4.13, -6.244, -8.68], [-8.308, -4.118, -7.268], [-4.152, -4.18, -7.265], [-4.127, 0.008, -7.336], [-0.021, 0.006, -7.283], [-2.075, -4.151, -5.918], [-6.23, -4.156, -5.92], [-6.219, 0.001, -5.96], [-2.085, 0.001, -5.931], [-10.385, -6.231, -4.323], [-6.231, -6.231, -4.323], [-6.231, -2.077, -4.323], [-2.077, -2.077, -4.323], [-8.308, -6.231, -2.726], [-4.154, -6.231, -2.726], [-4.154, -2.077, -2.726], [-8.308, -2.077, -2.726], [-8.308, -4.154, -1.363], [-4.154, -4.154, -1.363], [-4.154, 0.0, -1.363], [0.0, 0.0, -1.363], [-2.077, -4.154, 0.0], [-6.231, -4.154, 0.0], [-6.231, 0.0, 0.0], [-2.077, 0.0, 0.0], [-10.385, -6.231, 1.597], [-6.231, -6.231, 1.597], [-6.231, -2.077, 1.597], [-2.077, -2.077, 1.597], [-8.308, -6.231, 3.195], [-4.154, -6.231, 3.195], [-4.154, -2.077, 3.195], [-8.308, -2.077, 3.195], [-8.308, -4.154, 4.557], [-4.154, -4.154, 4.557], [-4.154, 0.0, 4.557], [0.0, 0.0, 4.557], [-2.105, -4.156, 5.935], [-6.204, -4.147, 5.91], [-6.238, 0.008, 5.949], [-2.071, -0.026, 5.932], [-6.155, -6.231, 7.472], [-6.1, -2.086, 7.514], [-10.537, -6.214, 7.554], [-2.146, -2.095, 7.55], [-8.315, -6.24, 8.949], [-8.255, -2.129, 8.986], [-4.14, -2.259, 9.292], [-4.271, -6.075, 9.363], [-8.218, -8.291, 10.314], [-8.192, -4.208, 10.339], [-8.223, -0.063, 10.338], [-4.399, -4.173, 10.857], [-6.011, -5.767, 11.884], [-10.324, -4.174, 11.866], [-1.866, -0.766, 11.941], [-6.032, -2.634, 11.958], [-10.159, -7.558, 11.953], [-7.743, -7.528, 12.622], [-7.739, -0.808, 12.645], [-3.57, -5.856, 12.649], [-3.586, -2.496, 12.659], [-7.748, -4.192, 12.686], [-9.495, -5.836, 13.476], [-9.508, -2.509, 13.476], [-5.349, -0.902, 13.528], [-5.351, -7.462, 13.534], [-5.298, -4.185, 13.556], [-2.896, -4.185, 14.34], [-7.048, -5.849, 14.351], [-2.894, -0.859, 14.364], [-11.204, -7.495, 14.364], [-7.062, -2.525, 14.372], [-8.676, -4.179, 15.082], [-8.67, -7.504, 15.087], [-8.669, -0.86, 15.095], [-4.511, -5.847, 15.121], [-4.509, -2.512, 15.131], [-6.194, -4.181, 15.898], [-2.044, -2.519, 15.893], [-10.35, -5.84, 15.895], [-6.2, -0.856, 15.906], [-6.198, -7.504, 15.908], [-12.036, -7.51, 16.711], [-3.729, -0.85, 16.709], [-7.889, -2.523, 16.705], [-3.722, -4.182, 16.71], [-7.886, -5.84, 16.693], [-9.541, -7.504, 17.491], [-1.234, -0.859, 17.491], [-5.386, -2.52, 17.496], [-9.542, -4.182, 17.494], [-5.383, -5.843, 17.497], [-11.199, -5.845, 18.281], [-7.047, -7.502, 18.28], [-7.047, -0.861, 18.282], [-2.892, -2.518, 18.28], [-7.046, -4.183, 18.277], [-4.581, -7.505, 19.08], [-4.581, -0.855, 19.079], [-8.734, -2.519, 19.077], [-4.58, -4.18, 19.08], [-8.734, -5.842, 19.074], [-10.421, -7.504, 19.875], [-2.113, -0.858, 19.874], [-6.266, -2.52, 19.878], [-2.109, -4.181, 19.875], [-6.266, -5.844, 19.878], [-7.928, -7.506, 20.663], [-7.927, -0.858, 20.663], [-3.776, -2.52, 20.663], [-7.923, -4.182, 20.661], [-3.776, -5.844, 20.663], [-9.575, -5.848, 21.443], [-5.427, -7.512, 21.447], [-5.428, -0.853, 21.447], [-1.267, -2.516, 21.444], [-5.432, -4.183, 21.451]]}, "structure_relaxed_in_r2scan": {"lattice_angstrom": [[-8.308, 0.0, 0.0], [-4.154, -8.308, 0.0], [4.517, 4.076, 38.523]], "species": ["Ni", "Ni", "Ni", "Ni", "Ni", "Ni", "Ni", "Ni", "Ni", "Ni", "V", "V", "V", "V", "V", "Ni", "Ni", "Ni", "Ni", "Ni", "Ni", "Ni", "Ni", "Ni", "Ni", "As", "As", "As", "As", "As", "In", "In", "In", "In", "As", "As", "As", "As", "Ga", "Ga", "Ga", "Ga", "As", "As", "As", "As", "In", "In", "In", "In", "As", "As", "As", "As", "Ga", "Ga", "Ga", "Ga", "As", "As", "As", "As", "In", "In", "In", "In", "As", "As", "As", "As", "Ga", "Ga", "Ga", "Ga", "As", "As", "As", "As", "In", "In", "In", "In", "As", "As", "As", "As", "Ga", "Ga", "Ga", "Ni", "Ga", "As", "As", "As", "As", "Ni", "Ni", "Ni", "Ni", "Ni", "Ni", "Ni", "Ni", "Ni", "Ni", "V", "V", "V", "V", "V", "Ni", "Ni", "Ni", "Ni", "Ni", "Ni", "Ni", "Ni", "Ni", "Ni", "Ni", "Ni", "Ni", "Ni", "Ni", "V", "V", "V", "V", "V", "Ni", "Ni", "Ni", "Ni", "Ni", "Ni", "Ni", "Ni", "Ni", "Ni", "Ni", "Ni", "Ni", "Ni", "Ni", "V", "V", "V", "V", "V", "Ni", "Ni", "Ni", "Ni", "Ni"], "cartesian_positions_angstrom": [[-7.496, -8.257, -16.286], [-7.499, -4.928, -16.266], [-3.346, -3.281, -16.269], [-3.345, -6.586, -16.266], [-7.499, -1.624, -16.265], [-5.02, -8.258, -15.475], [-9.196, -6.587, -15.459], [-5.04, -1.618, -15.461], [-9.181, -3.279, -15.439], [-5.024, -4.927, -15.44], [-6.648, -6.585, -14.754], [-2.495, -1.612, -14.759], [-6.653, -3.277, -14.724], [-2.501, -4.922, -14.722], [-10.833, -8.256, -14.737], [-8.387, -8.257, -13.946], [-8.378, -4.952, -13.87], [-4.226, -3.257, -13.868], [-4.211, -6.597, -13.879], [-8.362, -1.608, -13.88], [-5.967, -8.26, -13.088], [-10.131, -6.634, -12.944], [-5.974, -1.586, -12.934], [-1.807, -3.236, -12.92], [-5.963, -4.977, -12.912], [-7.727, -6.666, -12.373], [-3.567, -1.55, -12.373], [-7.685, -3.306, -12.329], [-3.522, -4.911, -12.322], [-11.875, -8.263, -12.271], [-6.176, -1.976, -10.314], [-2.01, -2.623, -10.298], [-10.34, -6.328, -10.316], [-6.159, -5.628, -10.291], [-8.249, -6.17, -8.672], [-4.095, -2.133, -8.665], [-8.284, -2.057, -8.673], [-4.133, -6.245, -8.672], [-8.317, -4.126, -7.274], [-4.159, -4.18, -7.27], [-4.139, 0.005, -7.328], [-0.031, 0.003, -7.294], [-2.081, -4.15, -5.912], [-6.237, -4.157, -5.915], [-6.231, 0.001, -5.95], [-2.089, 0.0, -5.925], [-10.385, -6.231, -4.323], [-6.231, -6.231, -4.323], [-6.231, -2.077, -4.323], [-2.077, -2.077, -4.323], [-8.308, -6.231, -2.726], [-4.154, -6.231, -2.726], [-4.154, -2.077, -2.726], [-8.308, -2.077, -2.726], [-8.308, -4.154, -1.363], [-4.154, -4.154, -1.363], [-4.154, 0.0, -1.363], [0.0, 0.0, -1.363], [-2.077, -4.154, 0.0], [-6.231, -4.154, 0.0], [-6.231, 0.0, 0.0], [-2.077, 0.0, 0.0], [-10.385, -6.231, 1.597], [-6.231, -6.231, 1.597], [-6.231, -2.077, 1.597], [-2.077, -2.077, 1.597], [-8.308, -6.231, 3.195], [-4.154, -6.231, 3.195], [-4.154, -2.077, 3.195], [-8.308, -2.077, 3.195], [-8.308, -4.154, 4.557], [-4.154, -4.154, 4.557], [-4.154, 0.0, 4.557], [0.0, 0.0, 4.557], [-2.098, -4.149, 5.921], [-6.21, -4.145, 5.9], [-6.241, 0.012, 5.941], [-2.071, -0.014, 5.919], [-6.157, -6.225, 7.487], [-6.08, -2.084, 7.52], [-10.527, -6.205, 7.555], [-2.16, -2.08, 7.544], [-8.317, -6.226, 8.96], [-8.257, -2.142, 8.971], [-4.126, -2.253, 9.294], [-4.252, -6.115, 9.346], [-8.217, -8.287, 10.326], [-8.215, -4.195, 10.356], [-8.223, -0.09, 10.344], [-4.346, -4.232, 10.803], [-5.978, -5.746, 11.878], [-10.328, -4.177, 11.888], [-1.885, -0.769, 11.942], [-6.04, -2.624, 11.936], [-10.183, -7.558, 11.949], [-7.726, -7.51, 12.635], [-7.742, -0.814, 12.669], [-3.576, -5.829, 12.687], [-3.589, -2.532, 12.678], [-7.726, -4.198, 12.686], [-9.48, -5.848, 13.466], [-9.497, -2.51, 13.477], [-5.335, -0.906, 13.521], [-5.338, -7.465, 13.526], [-5.301, -4.162, 13.564], [-2.885, -4.186, 14.365], [-7.025, -5.854, 14.355], [-2.876, -0.863, 14.379], [-11.194, -7.499, 14.373], [-7.04, -2.52, 14.386], [-8.677, -4.186, 15.067], [-8.672, -7.502, 15.077], [-8.674, -0.86, 15.091], [-4.51, -5.846, 15.109], [-4.502, -2.505, 15.13], [-6.189, -4.181, 15.908], [-2.036, -2.52, 15.897], [-10.346, -5.842, 15.901], [-6.193, -0.858, 15.914], [-6.189, -7.498, 15.919], [-12.041, -7.511, 16.702], [-3.733, -0.845, 16.703], [-7.896, -2.528, 16.699], [-3.728, -4.185, 16.703], [-7.893, -5.842, 16.683], [-9.548, -7.502, 17.505], [-1.239, -0.858, 17.504], [-5.39, -2.52, 17.509], [-9.549, -4.181, 17.5], [-5.389, -5.842, 17.508], [-11.207, -5.844, 18.281], [-7.054, -7.498, 18.28], [-7.054, -0.861, 18.279], [-2.898, -2.517, 18.278], [-7.053, -4.183, 18.278], [-4.587, -7.505, 19.083], [-4.585, -0.856, 19.08], [-8.739, -2.521, 19.081], [-4.582, -4.18, 19.084], [-8.737, -5.843, 19.074], [-10.426, -7.507, 19.878], [-2.118, -0.858, 19.878], [-6.27, -2.521, 19.883], [-2.115, -4.182, 19.877], [-6.272, -5.843, 19.884], [-7.934, -7.506, 20.653], [-7.933, -0.859, 20.655], [-3.781, -2.514, 20.652], [-7.932, -4.18, 20.654], [-3.783, -5.848, 20.654], [-9.589, -5.849, 21.449], [-5.437, -7.51, 21.457], [-5.437, -0.852, 21.458], [-1.28, -2.513, 21.452], [-5.441, -4.179, 21.463]]}}, {"contact_face": "(101)", "contact_strains_percent": [4.7, 2.0], "area_angstrom2": 103.5, "formula": "As55Ga24In24Ni92V28", "electron_barrier_eV": -0.04, "hole_barrier_eV": 0.56, "interface_energy_J_per_m2": 0.68, "k_mesh": [4, 2, 1], "largest_force_eV_per_angstrom": 0.067, "relaxation_settled": true, "thickest_mixed_layer_angstrom": 1.1, "contact_atoms": 120, "contact_atoms_over_3.6_angstrom_from_the_semiconductors": 63, "structure_from_the_learned_potential": {"lattice_angstrom": [[-8.308, 0.0, 0.0], [-4.154, -12.462, 0.0], [-0.165, -4.79, 37.905]], "species": ["Ni", "Ni", "Ni", "Ni", "Ni", "Ni", "Ni", "Ni", "Ni", "Ni", "Ni", "Ni", "Ni", "Ni", "V", "V", "V", "V", "V", "V", "V", "Ni", "Ni", "Ni", "Ni", "Ni", "Ni", "Ni", "Ni", "Ni", "Ni", "Ni", "Ni", "Ni", "Ni", "As", "As", "As", "As", "As", "As", "As", "In", "In", "In", "In", "In", "In", "As", "As", "As", "As", "As", "As", "Ga", "Ga", "Ga", "Ga", "Ga", "Ga", "As", "As", "As", "As", "As", "As", "In", "In", "In", "In", "In", "In", "As", "As", "As", "As", "As", "As", "Ga", "Ga", "Ga", "Ga", "Ga", "Ga", "As", "As", "As", "As", "As", "As", "In", "In", "In", "In", "In", "In", "As", "As", "As", "As", "As", "As", "Ga", "Ga", "Ga", "Ga", "Ga", "Ga", "As", "As", "As", "As", "As", "As", "In", "In", "In", "In", "In", "In", "As", "As", "As", "As", "As", "As", "Ga", "Ga", "Ga", "Ga", "Ga", "Ni", "As", "Ga", "As", "As", "As", "As", "As", "Ni", "Ni", "Ni", "Ni", "Ni", "Ni", "Ni", "Ni", "Ni", "Ni", "Ni", "Ni", "Ni", "Ni", "V", "V", "V", "V", "V", "V", "V", "Ni", "Ni", "Ni", "Ni", "Ni", "Ni", "Ni", "Ni", "Ni", "Ni", "Ni", "Ni", "Ni", "Ni", "Ni", "Ni", "Ni", "Ni", "Ni", "Ni", "Ni", "V", "V", "V", "V", "V", "V", "V", "Ni", "Ni", "Ni", "Ni", "Ni", "Ni", "Ni", "Ni", "Ni", "Ni", "Ni", "Ni", "Ni", "Ni", "Ni", "Ni", "Ni", "Ni", "Ni", "Ni", "Ni", "V", "V", "V", "V", "V", "V", "V", "Ni", "Ni", "Ni", "Ni", "Ni", "Ni", "Ni"], "cartesian_positions_angstrom": [[-3.184, -8.317, -16.074], [-11.498, -11.886, -16.06], [-3.189, -4.749, -16.058], [-7.347, -6.528, -16.053], [-7.348, -10.106, -16.053], [-7.341, -2.97, -16.044], [-3.187, -1.203, -16.042], [-9.016, -8.318, -15.327], [-4.902, -10.104, -15.311], [-4.902, -6.531, -15.31], [-0.73, -1.189, -15.276], [-4.884, -2.985, -15.275], [-9.034, -4.749, -15.277], [-9.034, -11.888, -15.278], [-2.359, -6.527, -14.623], [-10.666, -10.111, -14.624], [-6.519, -1.193, -14.594], [-6.54, -4.756, -14.596], [-6.542, -11.882, -14.596], [-2.366, -2.983, -14.592], [-6.572, -8.318, -14.592], [-4.176, -8.317, -13.835], [-4.134, -11.84, -13.775], [-4.133, -4.797, -13.772], [-8.286, -2.956, -13.75], [-8.296, -6.536, -13.75], [-4.131, -1.218, -13.748], [-8.297, -10.101, -13.75], [-10.041, -8.318, -13.039], [-5.893, -10.079, -12.891], [-5.892, -6.558, -12.89], [-1.716, -1.194, -12.856], [-5.868, -2.979, -12.857], [-1.7, -4.761, -12.835], [-10.006, -11.875, -12.836], [-3.53, -10.021, -12.392], [-3.526, -6.615, -12.386], [-7.658, -1.118, -12.339], [-3.502, -3.056, -12.333], [-7.603, -4.713, -12.29], [-7.601, -11.923, -12.286], [-7.644, -8.318, -12.246], [-6.144, -2.3, -10.305], [-1.991, -1.853, -10.303], [-6.194, -6.266, -10.303], [-6.202, -10.34, -10.302], [-1.98, -5.661, -10.315], [-10.293, -10.967, -10.315], [-4.094, -10.463, -8.693], [-4.091, -6.143, -8.69], [-8.304, -10.36, -8.681], [-8.295, -6.249, -8.682], [-8.254, -2.143, -8.656], [-4.102, -2.001, -8.655], [-8.334, -8.304, -7.287], [-8.301, -4.193, -7.269], [-4.125, -8.304, -7.342], [-4.156, -4.115, -7.272], [-4.148, 0.049, -7.267], [-0.003, -0.029, -7.273], [-10.392, -8.308, -5.931], [-2.073, -4.155, -5.923], [-6.219, -8.309, -5.966], [-6.228, -4.148, -5.919], [-6.229, 0.001, -5.922], [-2.075, -0.007, -5.919], [-10.385, -10.385, -4.323], [-2.077, -6.231, -4.323], [-6.231, -10.385, -4.323], [-6.231, -6.231, -4.323], [-6.231, -2.077, -4.323], [-2.077, -2.077, -4.323], [-8.308, -10.385, -2.726], [-8.308, -6.231, -2.726], [-4.154, -10.385, -2.726], [-4.154, -6.231, -2.726], [-4.154, -2.077, -2.726], [-8.308, -2.077, -2.726], [-8.308, -8.308, -1.363], [-8.308, -4.154, -1.363], [-4.154, -8.308, -1.363], [-4.154, -4.154, -1.363], [-4.154, 0.0, -1.363], [0.0, 0.0, -1.363], [-10.385, -8.308, 0.0], [-2.077, -4.154, 0.0], [-6.231, -8.308, 0.0], [-6.231, -4.154, 0.0], [-6.231, 0.0, 0.0], [-2.077, 0.0, 0.0], [-10.385, -10.385, 1.597], [-2.077, -6.231, 1.597], [-6.231, -10.385, 1.597], [-6.231, -6.231, 1.597], [-6.231, -2.077, 1.597], [-2.077, -2.077, 1.597], [-8.308, -10.385, 3.195], [-8.308, -6.231, 3.195], [-4.154, -10.385, 3.195], [-4.154, -6.231, 3.195], [-4.154, -2.077, 3.195], [-8.308, -2.077, 3.195], [-8.308, -8.308, 4.557], [-8.308, -4.154, 4.557], [-4.154, -8.308, 4.557], [-4.154, -4.154, 4.557], [-4.154, 0.0, 4.557], [0.0, 0.0, 4.557], [-10.366, -8.298, 5.918], [-2.049, -4.148, 5.924], [-6.254, -8.28, 5.946], [-6.265, -4.157, 5.951], [-6.239, -0.036, 5.937], [-2.058, -0.035, 5.926], [-6.195, -10.398, 7.46], [-10.34, -10.39, 7.463], [-10.322, -6.22, 7.508], [-1.954, -2.099, 7.547], [-6.424, -6.209, 7.586], [-6.333, -2.096, 7.576], [-4.192, -6.222, 8.966], [-4.126, -2.135, 9.008], [-4.107, -10.376, 9.055], [-8.26, -10.408, 9.072], [-8.317, -2.257, 9.357], [-8.458, -6.082, 9.433], [-4.03, -8.251, 10.336], [-4.033, -0.075, 10.348], [-4.067, -4.2, 10.369], [-8.253, 0.008, 10.449], [-8.295, -8.35, 10.512], [-8.604, -4.184, 10.929], [-6.204, -4.198, 11.905], [-10.236, -5.876, 11.925], [-10.283, -9.439, 11.976], [-6.1, -11.421, 11.981], [-6.034, -0.586, 11.99], [-6.026, -7.802, 11.99], [-1.919, -2.579, 12.004], [-3.645, -7.762, 12.653], [-7.799, -5.949, 12.663], [-3.658, -0.598, 12.672], [-11.982, -11.446, 12.666], [-7.817, -2.458, 12.686], [-7.816, -9.44, 12.676], [-3.656, -4.212, 12.705], [-5.393, -5.972, 13.421], [-5.41, -2.423, 13.424], [-5.393, -9.596, 13.439], [-9.545, -7.706, 13.454], [-9.56, -11.262, 13.45], [-1.247, -0.719, 13.462], [-9.514, -4.217, 13.52], [-7.142, -4.214, 14.288], [-7.15, -7.734, 14.291], [-7.148, -0.672, 14.3], [-7.151, -11.313, 14.298], [-11.306, -9.56, 14.295], [-2.989, -5.99, 14.306], [-3.006, -2.426, 14.317], [-4.652, -7.772, 14.981], [-4.659, -0.638, 14.99], [-4.657, -4.202, 14.995], [-4.66, -11.341, 15.001], [-8.81, -9.534, 15.007], [-8.806, -5.993, 15.025], [-8.807, -2.42, 15.042], [-6.344, -9.543, 15.748], [-10.502, -11.324, 15.752], [-10.499, -7.773, 15.754], [-2.195, -0.639, 15.758], [-6.334, -2.425, 15.761], [-6.331, -5.986, 15.76], [-2.187, -4.205, 15.767], [-8.05, -11.324, 16.522], [-8.043, -0.641, 16.533], [-3.896, -2.423, 16.53], [-8.036, -4.209, 16.531], [-3.891, -5.991, 16.514], [-8.04, -7.769, 16.53], [-3.898, -9.549, 16.521], [-5.598, -11.324, 17.285], [-5.596, -0.642, 17.285], [-1.441, -2.426, 17.295], [-5.596, -4.208, 17.289], [-9.748, -5.991, 17.289], [-5.596, -7.772, 17.282], [-9.752, -9.546, 17.284], [-7.306, -9.547, 18.049], [-11.461, -11.324, 18.051], [-3.151, -0.642, 18.049], [-7.305, -2.426, 18.053], [-3.156, -4.211, 18.05], [-7.306, -5.991, 18.051], [-3.155, -7.768, 18.047], [-8.999, -11.321, 18.799], [-0.695, -0.642, 18.808], [-4.846, -2.427, 18.8], [-9.002, -4.209, 18.805], [-4.849, -5.989, 18.798], [-9.003, -7.766, 18.805], [-4.848, -9.544, 18.804], [-6.542, -11.323, 19.558], [-6.536, -0.644, 19.55], [-2.391, -2.429, 19.558], [-6.541, -4.212, 19.554], [-2.392, -5.991, 19.558], [-6.543, -7.765, 19.556], [-10.696, -9.541, 19.554], [-4.105, -11.325, 20.32], [-4.097, -0.645, 20.312], [-8.26, -2.428, 20.319], [-4.103, -4.216, 20.324], [-8.258, -5.991, 20.324], [-4.104, -7.766, 20.324], [-8.256, -9.54, 20.324], [-5.803, -9.539, 21.077], [-9.949, -11.319, 21.066], [-1.655, -0.646, 21.08], [-5.795, -2.436, 21.066], [-1.651, -4.216, 21.077], [-5.795, -5.992, 21.08], [-9.951, -7.765, 21.083]]}, "structure_relaxed_in_r2scan": {"lattice_angstrom": [[-8.308, 0.0, 0.0], [-4.154, -12.462, 0.0], [-0.198, -4.791, 37.911]], "species": ["Ni", "Ni", "Ni", "Ni", "Ni", "Ni", "Ni", "Ni", "Ni", "Ni", "Ni", "Ni", "Ni", "Ni", "V", "V", "V", "V", "V", "V", "V", "Ni", "Ni", "Ni", "Ni", "Ni", "Ni", "Ni", "Ni", "Ni", "Ni", "Ni", "Ni", "Ni", "Ni", "As", "As", "As", "As", "As", "As", "As", "In", "In", "In", "In", "In", "In", "As", "As", "As", "As", "As", "As", "Ga", "Ga", "Ga", "Ga", "Ga", "Ga", "As", "As", "As", "As", "As", "As", "In", "In", "In", "In", "In", "In", "As", "As", "As", "As", "As", "As", "Ga", "Ga", "Ga", "Ga", "Ga", "Ga", "As", "As", "As", "As", "As", "As", "In", "In", "In", "In", "In", "In", "As", "As", "As", "As", "As", "As", "Ga", "Ga", "Ga", "Ga", "Ga", "Ga", "As", "As", "As", "As", "As", "As", "In", "In", "In", "In", "In", "In", "As", "As", "As", "As", "As", "As", "Ga", "Ga", "Ga", "Ga", "Ga", "Ni", "As", "Ga", "As", "As", "As", "As", "As", "Ni", "Ni", "Ni", "Ni", "Ni", "Ni", "Ni", "Ni", "Ni", "Ni", "Ni", "Ni", "Ni", "Ni", "V", "V", "V", "V", "V", "V", "V", "Ni", "Ni", "Ni", "Ni", "Ni", "Ni", "Ni", "Ni", "Ni", "Ni", "Ni", "Ni", "Ni", "Ni", "Ni", "Ni", "Ni", "Ni", "Ni", "Ni", "Ni", "V", "V", "V", "V", "V", "V", "V", "Ni", "Ni", "Ni", "Ni", "Ni", "Ni", "Ni", "Ni", "Ni", "Ni", "Ni", "Ni", "Ni", "Ni", "Ni", "Ni", "Ni", "Ni", "Ni", "Ni", "Ni", "V", "V", "V", "V", "V", "V", "V", "Ni", "Ni", "Ni", "Ni", "Ni", "Ni", "Ni"], "cartesian_positions_angstrom": [[-3.166, -8.315, -16.096], [-11.482, -11.888, -16.076], [-3.174, -4.745, -16.074], [-7.331, -6.528, -16.068], [-7.333, -10.102, -16.068], [-7.323, -2.97, -16.058], [-3.17, -1.199, -16.056], [-9.015, -8.316, -15.32], [-4.888, -10.102, -15.308], [-4.888, -6.529, -15.304], [-0.722, -1.183, -15.269], [-4.876, -2.987, -15.268], [-9.028, -4.751, -15.278], [-9.028, -11.882, -15.278], [-2.364, -6.527, -14.636], [-10.674, -10.103, -14.638], [-6.524, -1.185, -14.614], [-6.542, -4.755, -14.612], [-6.542, -11.875, -14.61], [-2.37, -2.982, -14.611], [-6.56, -8.316, -14.622], [-4.154, -8.318, -13.843], [-4.124, -11.834, -13.773], [-4.124, -4.798, -13.771], [-8.284, -2.966, -13.765], [-8.283, -6.536, -13.762], [-4.129, -1.206, -13.763], [-8.284, -10.097, -13.762], [-10.028, -8.32, -13.029], [-5.872, -10.06, -12.912], [-5.871, -6.574, -12.91], [-1.708, -1.216, -12.874], [-5.86, -2.958, -12.874], [-1.685, -4.769, -12.85], [-9.994, -11.864, -12.854], [-3.491, -10.024, -12.368], [-3.487, -6.614, -12.368], [-7.639, -1.138, -12.338], [-3.48, -3.036, -12.332], [-7.555, -4.719, -12.282], [-7.549, -11.912, -12.279], [-7.619, -8.318, -12.256], [-6.161, -2.295, -10.302], [-2.005, -1.863, -10.301], [-6.209, -6.306, -10.315], [-6.214, -10.308, -10.313], [-2.009, -5.548, -10.286], [-10.321, -11.085, -10.284], [-4.105, -10.454, -8.681], [-4.103, -6.159, -8.68], [-8.312, -10.36, -8.68], [-8.307, -6.256, -8.68], [-8.259, -2.136, -8.643], [-4.106, -2.014, -8.644], [-8.348, -8.308, -7.296], [-8.311, -4.204, -7.278], [-4.142, -8.307, -7.338], [-4.175, -4.127, -7.276], [-4.157, 0.054, -7.278], [-0.022, -0.022, -7.275], [-10.404, -8.308, -5.925], [-2.085, -4.154, -5.92], [-6.236, -8.308, -5.954], [-6.242, -4.148, -5.91], [-6.24, 0.001, -5.92], [-2.089, -0.006, -5.91], [-10.385, -10.385, -4.323], [-2.077, -6.231, -4.323], [-6.231, -10.385, -4.323], [-6.231, -6.231, -4.323], [-6.231, -2.077, -4.323], [-2.077, -2.077, -4.323], [-8.308, -10.385, -2.726], [-8.308, -6.231, -2.726], [-4.154, -10.385, -2.726], [-4.154, -6.231, -2.726], [-4.154, -2.077, -2.726], [-8.308, -2.077, -2.726], [-8.308, -8.308, -1.363], [-8.308, -4.154, -1.363], [-4.154, -8.308, -1.363], [-4.154, -4.154, -1.363], [-4.154, 0.0, -1.363], [0.0, 0.0, -1.363], [-10.385, -8.308, 0.0], [-2.077, -4.154, 0.0], [-6.231, -8.308, 0.0], [-6.231, -4.154, 0.0], [-6.231, 0.0, 0.0], [-2.077, 0.0, 0.0], [-10.385, -10.385, 1.597], [-2.077, -6.231, 1.597], [-6.231, -10.385, 1.597], [-6.231, -6.231, 1.597], [-6.231, -2.077, 1.597], [-2.077, -2.077, 1.597], [-8.308, -10.385, 3.195], [-8.308, -6.231, 3.195], [-4.154, -10.385, 3.195], [-4.154, -6.231, 3.195], [-4.154, -2.077, 3.195], [-8.308, -2.077, 3.195], [-8.308, -8.308, 4.557], [-8.308, -4.154, 4.557], [-4.154, -8.308, 4.557], [-4.154, -4.154, 4.557], [-4.154, 0.0, 4.557], [0.0, 0.0, 4.557], [-10.369, -8.29, 5.909], [-2.053, -4.15, 5.916], [-6.256, -8.276, 5.939], [-6.262, -4.152, 5.935], [-6.238, -0.033, 5.92], [-2.056, -0.044, 5.914], [-6.187, -10.406, 7.457], [-10.346, -10.388, 7.461], [-10.318, -6.221, 7.524], [-1.93, -2.102, 7.562], [-6.427, -6.204, 7.585], [-6.351, -2.087, 7.574], [-4.2, -6.204, 8.957], [-4.129, -2.152, 8.986], [-4.105, -10.355, 9.063], [-8.258, -10.455, 9.057], [-8.298, -2.258, 9.367], [-8.438, -6.145, 9.423], [-4.021, -8.225, 10.345], [-4.023, -0.108, 10.354], [-4.087, -4.195, 10.385], [-8.239, 0.007, 10.448], [-8.257, -8.408, 10.493], [-8.53, -4.26, 10.887], [-6.218, -4.204, 11.915], [-10.194, -5.845, 11.926], [-10.28, -9.431, 11.97], [-6.1, -11.421, 11.965], [-6.041, -0.596, 11.982], [-6.023, -7.79, 11.99], [-1.948, -2.543, 11.969], [-3.616, -7.736, 12.654], [-7.798, -5.932, 12.704], [-3.653, -0.609, 12.678], [-11.995, -11.447, 12.672], [-7.831, -2.486, 12.693], [-7.833, -9.422, 12.684], [-3.629, -4.208, 12.703], [-5.376, -5.968, 13.417], [-5.407, -2.423, 13.422], [-5.39, -9.584, 13.441], [-9.537, -7.696, 13.462], [-9.555, -11.272, 13.452], [-1.24, -0.721, 13.471], [-9.519, -4.171, 13.528], [-7.135, -4.202, 14.307], [-7.144, -7.731, 14.306], [-7.141, -0.675, 14.31], [-7.133, -11.306, 14.304], [-11.288, -9.562, 14.303], [-2.968, -5.985, 14.309], [-2.988, -2.417, 14.331], [-4.656, -7.76, 14.97], [-4.664, -0.64, 14.981], [-4.658, -4.201, 14.978], [-4.659, -11.332, 14.992], [-8.809, -9.536, 14.997], [-8.808, -5.978, 15.015], [-8.795, -2.411, 15.048], [-6.344, -9.547, 15.75], [-10.502, -11.317, 15.754], [-10.5, -7.768, 15.755], [-2.194, -0.636, 15.764], [-6.33, -2.422, 15.764], [-6.333, -5.983, 15.762], [-2.192, -4.201, 15.777], [-8.052, -11.322, 16.512], [-8.041, -0.633, 16.528], [-3.9, -2.42, 16.522], [-8.038, -4.207, 16.525], [-3.894, -5.987, 16.499], [-8.045, -7.764, 16.52], [-3.902, -9.543, 16.51], [-5.603, -11.32, 17.3], [-5.601, -0.635, 17.299], [-1.447, -2.418, 17.31], [-5.604, -4.203, 17.3], [-9.756, -5.988, 17.298], [-5.605, -7.772, 17.295], [-9.757, -9.543, 17.296], [-7.317, -9.544, 18.046], [-11.47, -11.316, 18.048], [-3.164, -0.639, 18.049], [-7.316, -2.423, 18.051], [-3.171, -4.208, 18.051], [-7.318, -5.989, 18.052], [-3.168, -7.764, 18.043], [-9.004, -11.318, 18.801], [-0.696, -0.639, 18.81], [-4.852, -2.424, 18.803], [-9.009, -4.21, 18.806], [-4.853, -5.989, 18.794], [-9.011, -7.763, 18.805], [-4.853, -9.54, 18.804], [-6.543, -11.322, 19.562], [-6.537, -0.639, 19.55], [-2.391, -2.427, 19.564], [-6.543, -4.211, 19.556], [-2.395, -5.989, 19.561], [-6.546, -7.764, 19.56], [-10.696, -9.536, 19.557], [-4.11, -11.318, 20.306], [-4.109, -0.643, 20.302], [-8.265, -2.43, 20.304], [-4.113, -4.212, 20.313], [-8.267, -5.99, 20.313], [-4.112, -7.76, 20.312], [-8.264, -9.54, 20.314], [-5.818, -9.537, 21.087], [-9.968, -11.317, 21.073], [-1.668, -0.643, 21.089], [-5.815, -2.432, 21.073], [-1.667, -4.215, 21.087], [-5.811, -5.99, 21.086], [-9.966, -7.762, 21.091]]}}], "notes_on_the_results": {"notes": ["in cells 1 and 2 the two interfaces together are rich in the semiconductor's anions, as the search could choose among a face's endings and add atoms; a real contact with fewer to draw on could have another barrier", "at electron barriers under 0.17 eV the Fermi level is inside r²SCAN's own conduction band, whose electrons may hold the barrier up", "the search could add or remove atoms at the chemical potentials given, as if from a reservoir, and the interface energy includes what that gained; had the two crystals been their only source, with pure elements left over or the alloy's proportions shifted, the same cells would give 0.96 J/m², or less if those elements reacted in turn", "along (001) this ordered alloy is a stack of pure planes, and the search tried only three of each face's four endings, so which parent compound's layer meets the contact, and a surplus of up to a plane, may come from that limit or from only a slight preference", "the calculated gap is 0.2 to 0.4 eV narrower than the measured one"]}, "run_times": ["structure search with the learned potential PET-MAD, 6 runs (155 to 239 atoms): 895 to 1,739 s each on 16 vCPUs (AMD EPYC).", "r²SCAN relaxation in our DFT code (155 atoms): 257 s on 16 vCPUs (AMD EPYC).", "r²SCAN single point in our DFT code (155 atoms): 2,227 s on 60 vCPUs (Intel Xeon).", "r²SCAN relaxation in our DFT code (223 atoms): 294 s on 60 vCPUs (AMD EPYC).", "r²SCAN single point in our DFT code (223 atoms): 271 s on 60 vCPUs (AMD EPYC)."]}